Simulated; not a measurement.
{"formula": "K2BiPuS4", "space_group": "P2/m", "property": "relaxed structure and formation energy", "method": {"name": "r²SCAN+rVV10", "program": "dft", "known_error": "On compounds of Pa to Cm in our tests, with or without rVV10, it missed over 50 measured formation enthalpies by 0.07 to 0.08 eV per atom and 147 volumes by 2.2% on average."}, "notes": ["A learned potential took the relaxation's first steps, and DFT finished it. No distortion of lower symmetry was looked for, except any that an order of spins or orbitals brings, so the crystal may be unstable against one.", "The values with spin–orbit coupling rest on a further run, with no atom moved and the spins started along c. All the others leave it out. With Pa to Cm we haven't tested the coupling's effect on the formation energy against measurement, and it can differ much between functionals and between programs.", "The hull is built from a list of measured and predicted phases of these elements, in the same method. Most of those were relaxed by a learned potential and then loosely by DFT, which in a few left the potential's cell as it was.", "In our tests the cohesive energies of Th to Cm missed by up to 1 eV per atom.", "Without spin–orbit coupling, which lowers free atoms of Tl, Pb, Bi and Po, the cohesive energy is too high.", "The density takes Pu's mass number as 244.", "A label such as K1 counts that element's sites, in the structure's order.", "Our list of phases has no other structure of this formula, so none was compared.", "A partly filled 5f shell has several states in r²SCAN, and a calculation can end in one that is up to 0.1 eV per atom above the lowest, with another gap and another ranking of the magnetic orders.", "The moments on plutonium are the spins alone, without the orbital moment, which opposes the spin and is usually as large or larger. The real moments on plutonium, and their order, may be quite different, or they may vanish. With five 5f electrons plutonium's real moment is about 1 μB at most, and with six it is zero, so a larger spin here doesn't mean a larger real moment.", "Plutonium has no stable isotope, so this crystal is radioactive.", "Its two gaps alone don't show whether spin–orbit coupling has inverted the bands.", "With spin–orbit coupling a gap in r²SCAN+rVV10 is usually too narrow, unless the bands are inverted, so it needn't be nearer the real one than the gap without.", "r²SCAN+rVV10 can choose the wrong magnetic order, or give one to a crystal that really has none."], "values": {"formation_energy_eV_per_atom": -1.467, "energy_above_hull_meV_per_atom": 0, "cohesive_energy_eV_per_atom": 4.02, "band_gap_eV": 1.06, "gap_is_direct": false, "least_direct_gap_eV": 1.08, "density_g_per_cm3": 5.1, "volume_Å3_per_atom": 26.82, "magnetic_order": "antiferromagnetic", "kind_of_order_is_decided_in_this_method": true, "net_moment_μB_per_formula_unit": 0.0, "formation_energy_with_spin_orbit_eV_per_atom": -1.412, "band_gap_with_spin_orbit_eV": 0.49, "dimensions_of_bonding": 3, "is_polar": false, "nearest_neighbours_Å": {"Pu–S": 2.81, "Bi–S": 2.84, "K–S": 3.17}, "neighbours": {"K1": "6 S (2 at 3.19 and 4 at 3.20 Å) [KS₆ octahedron, angles 81 to 99°]", "K2": "6 S at 3.17 Å [KS₆ octahedron, angles 80 to 100°]", "Bi": "6 S (2 at 2.84 and 4 at 2.85 Å) [BiS₆ octahedron, angles 86 to 94°]", "Pu": "6 S (2 at 2.81 and 4 at 2.82 Å) [PuS₆ octahedron, angles 85 to 95°]", "S1": "1 Pu at 2.81 Å, 2 Bi at 2.85 Å and 3 K (2 at 3.17 and 1 at 3.19 Å)", "S2": "2 Pu at 2.82 Å, 1 Bi at 2.84 Å and 3 K (1 at 3.17 and 2 at 3.20 Å)"}, "lowest_mixture_of_other_formulas": [{"formula": "KBiS2", "space_group": "R-3m", "share_of_atoms": 0.5, "formation_energy_eV_per_atom": -0.952, "structure_is_from": "the Materials Project"}, {"formula": "KPuS2", "space_group": "R-3m", "share_of_atoms": 0.5, "formation_energy_eV_per_atom": -1.972, "structure_is_by_analogy": true}], "energy_above_that_mixture_meV_per_atom": -5}, "structure": {"cell": {"a": 7.142, "b": 4.142, "c": 7.636, "beta": 108.17}, "sites": [["K", "1a", 0, 0, 0], ["K", "1e", 0.5, 0.5, 0], ["Bi", "1f", 0, 0.5, 0.5], ["Pu", "1g", 0.5, 0, 0.5], ["S", "2m", 0.2402, 0, 0.7112], ["S", "2n", 0.2671, 0.5, 0.2913]], "relaxed_in": "r²SCAN+rVV10", "before_relaxation": {"source": "a calculated one from the Alexandria database", "space_group": "P2/m", "cell": {"a": 7.206, "b": 4.145, "c": 7.74, "beta": 107.98}, "sites": [["K", "1a", 0, 0, 0], ["K", "1e", 0.5, 0.5, 0], ["Bi", "1f", 0, 0.5, 0.5], ["Pu", "1g", 0.5, 0, 0.5], ["S", "2m", 0.2409, 0, 0.7087], ["S", "2n", 0.2725, 0.5, 0.2972]]}}, "notes_on_the_results": {"notes": ["Through its 6 S, Bi shares edges with 2 Bi and 4 Pu. Through its 6 S, Pu shares edges with 4 Bi and 2 Pu. That count leaves out K.", "The formation energy is relative to bcc K, rhombohedral Bi, distorted δ-Pu (not its usual form, antiferromagnetic in r²SCAN+rVV10, unlike the real metal) and orthorhombic S₈.", "Its gap is called direct or indirect in the zone of the magnetic cell, which is twice as large as the crystal's primitive cell and folds its bands. r²SCAN puts the filled 5f levels of plutonium too high and the empty ones too low, so the real gap may be much wider than r²SCAN's."]}, "run_times": {"relaxation_and_ground_state": ["The learned potential PET-OMat, first guess at the structure, which DFT may not use (8 atoms): 9 s on 4 vCPUs (AMD EPYC).", "r²SCAN+rVV10 single point, 8 runs (8 atoms, spin-polarised): from 37 s to 90 s (both of those: 60 k-points, light settings) on 4 vCPUs (Intel Xeon), summing to 7.5 min.", "r²SCAN+rVV10 single point, 11 runs (spin-polarised): from 16 s (16 atoms, 36 k-points, light settings) to 59 s (16 atoms, 105 k-points) on 16 vCPUs (Intel Xeon), summing to 6.6 min.", "r²SCAN+rVV10 relaxation (8 atoms, 96 k-points, spin-polarised, 6 steps): 89 s on 16 vCPUs (Intel Xeon).", "r²SCAN+rVV10 single point with band energies, 4 runs (16 atoms, spin-polarised): from 37 s (16 k-points, bands at 12 k-points) to 83 s (105 k-points, bands at 74 k-points) on 16 vCPUs (Intel Xeon), summing to 4.1 min.", "r²SCAN+rVV10+SOC single point with band energies, 2 runs (16 atoms, 16 k-points): 3.8 min (bands at 12 k-points) and 13 min (with a search for the band edges over many further k-points) on 16 vCPUs (Intel Xeon).", "Together these used 8.2 vCPU-hours."]}}